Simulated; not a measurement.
{"formula": "NpO(AsO4)", "space_group": "C2/c", "property": "magnetic ordering temperature, exchange couplings and magnons", "method": {"name": "r²SCAN fit to collinear orders' energies, with a classical Monte Carlo", "program": "The DFT code and UppASD 6.0.2", "known_error": "Our tests had too few crystals with such spins to give its error."}, "notes": ["The couplings are from the energies of collinear orders, with the relaxed crystal held. 20 runs were made, in cells of up to 28 atoms. The k-meshes have 24 to 45 points.", "The Curie–Weiss temperature is much rougher than an ordering temperature, and can have the wrong sign where couplings compete.", "With the same couplings, quantum spins S would have mean-field and Curie–Weiss temperatures (S + 1)/S times as large as these classical ones.", "The remaining notes are on the crystal's structure and ground state.", "A partly filled 5f shell has several states in r²SCAN, and a calculation can end in one that is up to 0.1 eV per atom above the lowest, with another gap and another ranking of the magnetic orders.", "The ground state's moments on neptunium are the spins alone, without the orbital moments that spin–orbit coupling brings. The real moments on neptunium, and their order, may be quite different, or they may vanish.", "r²SCAN puts the filled 5f levels of neptunium too high and the empty ones too low, so the real gap may be much wider than r²SCAN's, as it was by 1.5 to 2 eV in our tests of three dioxides.", "With spin–orbit coupling a gap in r²SCAN is usually too narrow, so it needn't be nearer the real one than the gap without.", "r²SCAN can choose the wrong magnetic order, or give one to a crystal that really has none."], "values": {"neel_temperature_K": null}, "structure": {"cell": {"a": 8.258, "b": 7.882, "c": 8.01, "beta": 120.48}, "sites": [["Np", "4a", 0, 0, 0], ["As", "4e", 0, 0.3877, 0.25], ["O", "4e", 0, 0.944, 0.25], ["O", "8f", -0.0123, 0.2638, 0.0708], ["O", "8f", 0.1922, 0.5105, 0.3427]], "relaxed_in": "r²SCAN", "starting_structure": "a calculated one from the Alexandria database"}, "ground_state": {"method": "r²SCAN", "program": "dft", "energy_above_hull_meV_per_atom": 0, "magnetic_order": "antiferromagnetic"}, "notes_on_the_results": {"notes": ["Because of the f moments of Np, none of the figures below is given as a value.", "They are fitted to E = −Σ J e·e over pairs of unit vectors, so a positive J favours parallel spins. There are 10 couplings, out to 8.1 Å, which take in those of longer bonds. Of the couplings, 3 are too small to tell from none, and taken as none. The fit has no separate term for one bond within that reach, at 8.09 Å, so its coupling is either missing or taken in by others. The fit misses the energies by 0.01 meV per spin, where those energies span 19 meV per spin. The spins are Np 2.0 μB, by the orders' net moments. Spin–orbit coupling is left out, and the functional describes the f moments of Np badly, so what follows may be far from the truth.", "The chief couplings in meV, each with the first atom's number of such neighbours and how their spins lie: Np–Np −9.1 (2 at 4.00 Å, opposed), +0.22 (4 at 5.64 Å, parallel), −0.16 (2 at 5.71 Å, opposed), +0.01 (2 at 5.71 Å, opposed), +0.02 (2 at 7.12 Å, opposed), +0.02 (2 at 7.95 Å, opposed), +0.48 (2 at 8.01 Å, parallel).", "All of one atom's couplings add up to: Np +20.3 meV. In such a sum each counts as positive where it favours this order. In the model, parallel spins lie 19 meV per spin above this order, with the structure held.", "In the model this order is stable against every small turn, so no spiral, canting or other order lies lower.", "In a classical Monte Carlo (UppASD) it orders at 25 K, against 79 K in mean field. The Curie–Weiss temperature is −64 K for these classical spins.", "Magnons, by UppASD's linear spin-wave theory without anisotropy: their band is 22 meV wide, and long waves travel at 12 km/s in the fastest direction and 2.2 in the slowest."]}, "run_times": {"this_property": ["r²SCAN single point, 18 runs (28 atoms, spin-polarised): from 21 s (3×3×3 k-mesh) to 1.9 min (24 k-points) on 16 vCPUs, summing to 16 min.", "r²SCAN single point, 2 runs (14 atoms, 45 k-points, spin-polarised): 57 to 91 s each on 4 vCPUs (Intel Xeon).", "UppASD, classical Heisenberg Monte Carlo temperature scan with the model's ground state and spin waves (4 spins and 32 couplings per cell, supercells of some thousands of spins): 24 s on 16 vCPUs (AMD EPYC).", "Together these used 4.6 vCPU-hours."]}}